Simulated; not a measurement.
{"material": "amorphous SiO₂/largely crystalline HfO₂ with an oxide layer of 75% Ca and 25% Nb", "family": "dipole layers between amorphous silica and largely crystalline hafnia", "design": {"dopant": "Nb", "codopant": "Ca", "share": 75}, "added_cations_1e14_per_cm2": {"Ca": 5.44, "Nb": 1.81}, "method": "Learned potentials made this structure. NEP89 quenched the two films, and PET-MAD relaxed them, and then, with every mass set to 25 u, melted the middle of the stack at 5000 K, held it at 3200 K for 4.5 ps, cooled it to 1400 K in 9 ps and then to 100 K, and relaxed it. r²SCAN at 500 eV (PAW, Γ point, dipole correction) then relaxed it for up to 12 steps, towards 0.12 eV/Å. Atoms tagged 0 stayed where the potentials put them, and those tagged 2 moved as one body. The undoped stacks' and crystalline oxides' values were calculated beforehand in the DFT code, with the same PAW files. A threshold shift is the vacuum step of a blank, which is the same stack with a layer of HfO₂, less this stack's.", "check_against_measurements": "This method missed its check: for six elements, differences between mean shifts were 0.32 V off, where 0.25 was allowed and predicting no change gives 0.44. That supports a large change's direction, and not its size. The other quantities are unchecked. No measured shift was compared for Ca. No measured shift was compared for Nb.", "limits": "There is no silicon channel, gate metal or fixed charge, and the layer was put at the interface by hand. The potentials have no explicit long-range electrostatics. PET-MAD's energies favour large dipoles more than r²SCAN's do, so it probably exaggerates differences between layers. The slab's free faces can set its gap. The melt's height is fixed by an assumed volume for each oxide, which the added thickness mostly repeats.", "note": "This is one small glass. Its step scatters from glass to glass by 0.6 to 1.2 V, depending on the layer, so only the mean of many is a prediction. A state's shares are as the DFT code divides it among the atoms, and another division would give other shares.", "zero_of_the_shifts": "The blank only adds HfO₂ to HfO₂, which should shift nothing, yet its vacuum step lies 0.26 ± 0.05 V from that of the stack with no layer, for an unknown cause. So the zero of these shifts is unsure by about that much, and those from the blank were mostly more negative than the measured ones.", "threshold_shift_of_all_cells_V": {"mean": -0.777, "standard_error": 0.077, "cells": 128, "mean_from_the_stack_with_no_layer": -0.513}, "r2SCAN": {"vacuum_step_hafnia_less_silica_eV": -0.803, "slab_gap_eV": 3.339, "highest_filled_state_shares": {"Si": 0.0, "O": 0.94, "Hf": 0.03, "Ca": 0.02, "Nb": 0.0}, "lowest_empty_state_shares": {"Si": 0.02, "O": 0.32, "Hf": 0.01, "Ca": 0.01, "Nb": 0.64}, "threshold_shift_V": -0.823, "largest_force_left_eV_per_angstrom": 0.084, "dopants": {"Ca": {"effective_coordination_number": 4.96, "oxygen_bond_angstrom": 2.342, "share_of_its_oxygens_on_Si": 0.38, "share_of_its_oxygens_on_Hf": 0.58}, "Nb": {"effective_coordination_number": 4.98, "oxygen_bond_angstrom": 1.948, "share_of_its_oxygens_on_Si": 0.55, "share_of_its_oxygens_on_Hf": 0.36}}, "Si_O_Si_bridges": 43, "oxygens_on_one_Si": 10, "O_O_bonds": 0}, "structure_from_the_learned_potentials": {"cell_angstrom": [10.5, 10.5, 29.0], "elements": "Si Si O O Si O O Si O Si Si Si O O O O Si Si O O O O Si O O O O O Si O Si O O O O O Si O Si O Si O O O O O O O O O Si O Si Si Si Si O Si O O O O O Si Si O O O O O O Si O O O O O O Hf O O O O O Hf O O Hf O Hf O O Hf O O O Hf Hf O Hf Hf O O Hf O O O O Hf Hf O Hf Hf Hf O O O O Hf O O O O O O O Hf O Hf Hf O O Hf O O O O Hf Hf Hf O Hf O O O Ca O O Nb O Ca Nb O Ca O Ca O O Ca Ca O O O", "tags": "1001111011100101110100101010010110101001110001111110100011100001001110101122122121122222211111211212222112122221212111122211111121222121212111221111111111111111111", "positions_angstrom": [[8.812, 7.058, 14.289], [10.06, 7.42, 6.411], [2.42, 7.739, 7.549], [3.628, 8.256, 9.908], [10.423, 4.524, 15.288], [0.521, 3.486, 9.509], [6.051, 5.47, 10.422], [6.4, 3.985, 6.957], [5.716, 10.146, 10.788], [2.481, 0.656, 12.25], [8.283, 2.499, 11.658], [7.18, 6.887, 6.104], [9.618, 8.591, 7.462], [3.795, 10.28, 12.5], [2.889, 2.609, 8.473], [0.816, 9.489, 9.988], [0.424, 3.771, 11.102], [7.431, 4.911, 9.716], [6.654, 5.325, 6.014], [10.347, 5.252, 11.46], [2.307, 5.9, 5.753], [6.117, 7.909, 5.374], [4.7, 4.888, 11.133], [0.992, 3.598, 6.947], [4.244, 3.791, 10.073], [8.722, 7.001, 5.545], [10.023, 7.901, 11.49], [6.251, 1.048, 8.521], [8.091, 9.01, 7.827], [4.649, 4.385, 12.677], [3.432, 8.661, 8.399], [2.254, 1.012, 10.675], [9.111, 3.673, 15.597], [0.709, 1.144, 8.394], [7.864, 3.735, 10.723], [4.889, 4.062, 7.526], [9.266, 6.446, 11.408], [2.571, 5.163, 8.228], [4.986, 8.916, 5.999], [2.058, 7.943, 11.95], [1.657, 0.23, 9.36], [1.09, 10.145, 12.562], [0.806, 8.001, 5.506], [0.138, 6.085, 7.171], [6.625, 2.439, 6.376], [2.368, 5.824, 14.034], [7.81, 1.193, 10.827], [8.355, 6.447, 12.78], [9.926, 2.615, 11.775], [8.439, 6.177, 10.023], [3.535, 7.57, 11.336], [2.778, 10.134, 8.392], [0.795, 8.885, 11.468], [1.266, 2.675, 8.282], [3.678, 4.028, 8.593], [6.469, 0.862, 6.896], [3.539, 6.006, 11.103], [5.292, 9.621, 12.292], [6.462, 3.908, 15.798], [7.447, 4.266, 8.156], [7.717, 10.283, 6.84], [4.834, 8.659, 7.605], [3.55, 8.438, 5.312], [6.876, 0.268, 9.86], [1.484, 5.181, 7.002], [7.299, 7.582, 7.59], [1.892, 3.793, 11.747], [7.829, 9.552, 9.324], [9.567, 8.473, 14.258], [5.354, 0.035, 5.971], [4.818, 8.013, 12.206], [2.321, 7.546, 5.934], [4.531, 6.893, 15.439], [10.002, 7.364, 18.838], [3.673, 4.237, 23.637], [6.118, 7.732, 23.684], [8.054, 0.708, 19.858], [6.438, 5.98, 21.872], [7.555, 0.732, 22.152], [10.081, 4.489, 19.36], [3.717, 5.977, 21.676], [1.807, 0.796, 16.144], [2.48, 7.738, 20.037], [8.972, 9.479, 21.676], [7.556, 4.231, 22.158], [8.926, 7.732, 23.633], [3.672, 0.733, 23.628], [2.307, 7.729, 22.154], [6.113, 0.727, 23.677], [1.277, 3.99, 18.454], [5.262, 0.711, 19.813], [2.676, 2.534, 18.001], [8.907, 9.294, 19.352], [6.444, 1.145, 15.879], [8.92, 0.734, 23.629], [7.755, 2.552, 17.919], [1.392, 7.893, 18.306], [10.22, 5.98, 23.261], [2.692, 9.453, 18.078], [2.307, 4.231, 22.158], [4.972, 9.478, 23.256], [6.437, 2.482, 21.87], [1.192, 9.48, 21.874], [6.295, 4.152, 17.894], [2.52, 1.82, 13.353], [6.117, 4.227, 23.688], [7.442, 5.826, 17.959], [8.966, 2.485, 21.676], [4.969, 5.978, 23.264], [2.303, 0.732, 22.157], [3.716, 2.488, 21.678], [8.658, 5.999, 19.505], [7.558, 7.729, 22.158], [4.025, 2.412, 19.587], [1.188, 5.979, 21.867], [0.168, 2.144, 18.608], [7.76, 7.765, 20.067], [4.666, 5.444, 17.558], [8.943, 2.635, 19.523], [8.924, 4.237, 23.634], [3.72, 9.477, 21.672], [1.186, 2.48, 21.867], [2.63, 0.768, 19.964], [5.184, 2.331, 17.853], [2.522, 4.126, 20.069], [0.209, 9.747, 18.594], [1.558, 0.695, 18.082], [4.966, 7.591, 19.343], [10.219, 9.479, 23.263], [3.917, 5.902, 19.542], [0.868, 7.728, 23.684], [0.863, 0.732, 23.686], [4.969, 2.48, 23.263], [5.085, 4.2, 19.682], [0.867, 4.228, 23.684], [7.675, 4.182, 20.038], [3.676, 7.731, 23.626], [4.124, 9.442, 19.484], [10.218, 2.48, 23.261], [3.115, 5.838, 16.178], [5.23, 9.745, 17.731], [6.519, 0.71, 18.114], [6.443, 9.478, 21.864], [8.966, 5.982, 21.676], [7.618, 2.629, 13.154], [0.508, 1.394, 14.468], [10.02, 6.022, 14.773], [7.87, 9.612, 17.707], [7.648, 2.435, 15.114], [0.936, 4.639, 16.547], [5.952, 5.682, 14.274], [2.657, 4.087, 13.516], [8.93, 1.078, 15.102], [7.708, 9.673, 15.135], [0.78, 3.69, 14.179], [3.95, 1.752, 15.966], [1.801, 7.45, 16.38], [3.468, 3.856, 15.235], [6.017, 7.562, 17.218], [1.238, 7.864, 14.347], [2.286, 5.894, 18.262], [7.473, 7.151, 15.163], [6.333, 9.859, 13.425]]}, "structure_after_r2SCAN": {"cell_angstrom": [10.5, 10.5, 29.0], "elements": "Si Si O O Si O O Si O Si Si Si O O O O Si Si O O O O Si O O O O O Si O Si O O O O O Si O Si O Si O O O O O O O O O Si O Si Si Si Si O Si O O O O O Si Si O O O O O O Si O O O O O O Hf O O O O O Hf O O Hf O Hf O O Hf O O O Hf Hf O Hf Hf O O Hf O O O O Hf Hf O Hf Hf Hf O O O O Hf O O O O O O O Hf O Hf Hf O O Hf O O O O Hf Hf Hf O Hf O O O Ca O O Nb O Ca Nb O Ca O Ca O O Ca Ca O O O", "tags": "1001111011100101110100101010010110101001110001111110100011100001001110101122122121122222211111211212222112122221212111122211111121222121212111221111111111111111111", "positions_angstrom": [[8.895, 6.846, 14.211], [10.06, 7.42, 6.411], [2.42, 7.739, 7.549], [3.628, 8.216, 9.886], [10.451, 4.28, 15.139], [0.473, 3.478, 9.463], [6.077, 5.486, 10.389], [6.4, 3.985, 6.957], [5.667, 10.108, 10.72], [2.509, 0.533, 12.203], [8.27, 2.438, 11.638], [7.18, 6.887, 6.104], [9.618, 8.591, 7.462], [3.8, 10.139, 12.476], [2.889, 2.609, 8.473], [0.805, 9.442, 9.944], [0.434, 3.69, 11.066], [7.444, 4.874, 9.711], [6.654, 5.325, 6.014], [10.428, 5.188, 11.43], [2.307, 5.9, 5.753], [6.117, 7.909, 5.374], [4.748, 4.849, 11.092], [0.992, 3.598, 6.947], [4.314, 3.749, 10.03], [8.722, 7.001, 5.545], [10.023, 7.823, 11.408], [6.251, 1.048, 8.521], [8.091, 9.01, 7.827], [4.704, 4.282, 12.601], [3.432, 8.661, 8.399], [2.272, 0.941, 10.652], [9.153, 3.415, 15.449], [0.709, 1.144, 8.394], [7.822, 3.7, 10.743], [4.889, 4.062, 7.526], [9.317, 6.35, 11.348], [2.571, 5.163, 8.228], [4.986, 8.916, 5.999], [2.051, 7.85, 11.883], [1.635, 0.201, 9.343], [1.103, 10.055, 12.505], [0.806, 8.001, 5.506], [0.138, 6.085, 7.171], [6.625, 2.439, 6.376], [2.402, 5.639, 13.91], [7.802, 1.144, 10.797], [8.401, 6.286, 12.702], [9.913, 2.55, 11.711], [8.506, 6.092, 9.96], [3.535, 7.486, 11.29], [2.778, 10.134, 8.392], [0.79, 8.804, 11.413], [1.266, 2.675, 8.282], [3.678, 4.028, 8.593], [6.469, 0.862, 6.896], [3.546, 5.924, 11.05], [5.307, 9.514, 12.213], [6.464, 3.569, 15.694], [7.447, 4.266, 8.156], [7.717, 10.283, 6.84], [4.834, 8.659, 7.605], [3.55, 8.438, 5.312], [6.855, 0.238, 9.844], [1.484, 5.181, 7.002], [7.299, 7.582, 7.59], [1.941, 3.619, 11.608], [7.814, 9.525, 9.32], [9.656, 8.255, 14.171], [5.354, 0.035, 5.971], [4.835, 7.914, 12.134], [2.321, 7.546, 5.934], [4.648, 6.561, 15.321], [10.027, 6.967, 18.62], [3.698, 3.802, 23.408], [6.144, 7.296, 23.456], [8.08, 0.299, 19.627], [6.463, 5.544, 21.643], [7.58, 0.296, 21.923], [10.127, 4.053, 19.17], [3.742, 5.541, 21.447], [1.834, 0.379, 15.909], [2.514, 7.321, 19.83], [8.997, 9.044, 21.446], [7.581, 3.795, 21.929], [8.951, 7.296, 23.404], [3.697, 0.297, 23.398], [2.332, 7.293, 21.925], [6.138, 0.292, 23.448], [1.314, 3.588, 18.235], [5.284, 0.31, 19.621], [2.71, 2.125, 17.757], [8.935, 8.872, 19.136], [6.47, 0.794, 15.748], [8.945, 0.298, 23.4], [7.827, 2.15, 17.645], [1.42, 7.504, 18.128], [10.245, 5.544, 23.032], [2.726, 9.058, 17.875], [2.332, 3.795, 21.93], [4.997, 9.042, 23.027], [6.462, 2.046, 21.641], [1.217, 9.045, 21.645], [6.338, 3.771, 17.808], [2.575, 1.695, 13.298], [6.142, 3.791, 23.459], [7.506, 5.424, 17.752], [8.991, 2.049, 21.447], [4.994, 5.542, 23.035], [2.328, 0.296, 21.928], [3.742, 2.052, 21.449], [8.724, 5.582, 19.282], [7.583, 7.294, 21.929], [4.035, 2.011, 19.379], [1.213, 5.543, 21.638], [0.196, 1.747, 18.328], [7.792, 7.334, 19.836], [4.729, 5.055, 17.418], [8.992, 2.21, 19.278], [8.949, 3.802, 23.405], [3.745, 9.042, 21.443], [1.212, 2.045, 21.638], [2.644, 0.366, 19.738], [5.232, 1.959, 17.692], [2.546, 3.695, 19.842], [0.241, 9.345, 18.399], [1.588, 0.283, 17.852], [4.997, 7.205, 19.166], [10.244, 9.043, 23.034], [3.951, 5.514, 19.348], [0.894, 7.292, 23.455], [0.888, 0.296, 23.457], [4.994, 2.044, 23.034], [5.106, 3.795, 19.54], [0.892, 3.792, 23.455], [7.693, 3.742, 19.773], [3.701, 7.295, 23.397], [4.152, 9.049, 19.279], [10.243, 2.045, 23.032], [3.203, 5.531, 16.029], [5.262, 9.354, 17.536], [6.537, 0.312, 17.927], [6.468, 9.043, 21.635], [8.991, 5.546, 21.447], [7.623, 2.489, 13.133], [0.507, 1.208, 14.36], [10.07, 5.793, 14.682], [7.894, 9.206, 17.502], [7.678, 2.136, 15.082], [0.982, 4.314, 16.378], [6.116, 5.338, 14.216], [2.693, 3.914, 13.38], [8.972, 0.792, 15.005], [7.749, 9.401, 14.998], [0.804, 3.509, 13.987], [3.977, 1.462, 15.761], [1.869, 7.112, 16.23], [3.497, 3.606, 15.086], [6.131, 7.212, 17.088], [1.343, 7.726, 14.274], [2.333, 5.502, 18.075], [7.555, 6.924, 15.077], [6.394, 9.738, 13.297]]}, "run_times": ["melt and quench of 2 cells with the learned potential PET-MAD, 64 runs (163 atoms): 3,437 to 7,328 s each on 4 vCPUs (AMD EPYC).", "r²SCAN relaxation, 128 runs (163 atoms): 124 to 927 s each on 16 vCPUs (AMD EPYC, Intel Xeon).", "HSE06 single point, 4 runs (163 atoms): 582 to 1,084 s each on 16 vCPUs (AMD EPYC, Intel Xeon)."]}